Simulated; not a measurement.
{"material": "Pd₃B on O-terminated diamond(110)", "family": "contacts to diamond", "design": {"semiconductor": "diamond", "face": "(110)", "contact": "Pd3B", "termination": "O"}, "name": "Pd₃B on O-terminated diamond(110)", "semiconductor": "diamond", "semiconductor_face": "(110)", "contact": "Pd3B", "contact_structure": "relaxed from COD 1511295", "contact_space_group": "Pnma", "spin": "none, so any magnetic order is left out", "terminating_element": "O", "segregated_element": null, "method": "Periodic cells of alternating semiconductor and contact, each with two interfaces and its own orientation of the contact, which takes the strain. The learned potential PET-MAD chose each cell's endings and arrangement. Our DFT code then relaxed all but the semiconductor's middle in r²SCAN (PAW, 480 eV). A barrier joins r²SCAN's Fermi level to the bulk's HSE06 band edges through the electrostatic potential in that middle, with spin–orbit coupling in the valence edge. It and the interface energy are means of the cell's two interfaces. The interface energy is against the bulk semiconductor and the strained contact, whose strain energy is the learned potential's, at the chemical potentials given, which are in the middle of any range that is left free, and against the pure element for any added atoms. That with no reservoir has each cell at the potentials that favour it least, of those that the two crystals allow. A relaxation has settled once its forces are under 0.12 eV/Å and the next step promises under 0.03 eV, or once they are under 0.35 eV/Å and two steps have gained under 0.03 eV.", "check_against_measurements": {"summary": "This method failed its comparison with measurements on such contacts. Against published hole barriers of 38 contacts on bare or terminated diamond, it was 0.62 eV off (root mean square), and 0.31 eV too high on average. The difference between two contacts or terminations was 0.66 eV off, which ties with the 0.67 eV of predicting none. Compounds and interface energies are unchecked. That comparison came before terminated faces were made to keep their order, and a rerun of most of those cases was no better. The calculated gap is 5.30 eV, against a measured 5.47 (as quoted by Baumann and Nemanich, Journal of Applied Physics 83, 2072, 1998). So these values are this method's, and aren't known to be a real contact's.", "properties": {}}, "notes": ["with one cell, the barrier is that of the arrangement found, and another search could give a different one", "every interface is clean and at 0 K; the search lets the outer 3 to 4 Å of each crystal mix, which for a reactive metal can take up most or all of the contact, as that may be only 11 Å thick", "the search is short and can miss the lowest arrangement, and the barriers have no image lowering or band bending", "the k-mesh is shifted to leave out the zone's centre, so states at a band's very edge aren't sampled; a negative barrier means that the Fermi level lies in the band, and its size is rough", "VASP supplied the band edges' small steps from the k-mesh to the true extrema, and the spin–orbit shift", "each face has one terminating atom for each of its outer atoms, and the search favoured arrangements that keep that layer on it under the contact"], "electron_barrier_eV": 3.52, "hole_barrier_eV": 1.78, "hse06_band_gap_eV": 5.3, "interface_energy_J_per_m2": 1.24, "interface_energy_with_no_reservoir_J_per_m2": 1.4, "values_are": "means over the cells", "cells_without_a_result": 0, "barrier_standard_error_eV": 0.52, "barrier_standard_error_is": "from the 0.52 eV by which such a contact's cells usually scatter", "chemical_potentials_against_the_elements_eV": {"C": 0.0, "Pd": -0.18, "B": -0.55}, "cells": [{"contact_face": "(100)", "contact_strains_percent": [3.7, -6.7], "area_angstrom2": 35.9, "formula": "C120B12O16Pd32", "electron_barrier_eV": 3.52, "hole_barrier_eV": 1.78, "interface_energy_J_per_m2": 1.24, "rough_electron_barriers_at_the_semiconductors_upper_and_lower_faces_from_the_field_in_its_middle_eV": [3.45, 3.59], "k_mesh": [6, 4, 1], "largest_force_eV_per_angstrom": 0.305, "relaxation_settled": true, "thickest_mixed_layer_angstrom": 0.0, "contact_atoms": 44, "contact_atoms_over_3.6_angstrom_from_the_semiconductors": 39, "structure_from_the_learned_potential": {"lattice_angstrom": [[5.035, 0.0, 0.0], [0.0, 7.121, 0.0], [1.977, 3.49, 37.905]], "species": ["Pd", "B", "Pd", "Pd", "Pd", "B", "Pd", "Pd", "Pd", "B", "O", "O", "O", "O", "O", "O", "O", "O", "C", "C", "C", "C", "C", "C", "C", "C", "C", "C", "C", "C", "C", "C", "C", "C", "C", "C", "C", "C", "C", "C", "C", "C", "C", "C", "C", "C", "C", "C", "C", "C", "C", "C", "C", "C", "C", "C", "C", "C", "C", "C", "C", "C", "C", "C", "C", "C", "C", "C", "C", "C", "C", "C", "C", "C", "C", "C", "C", "C", "C", "C", "C", "C", "C", "C", "C", "C", "C", "C", "C", "C", "C", "C", "C", "C", "C", "C", "C", "C", "C", "C", "C", "C", "C", "C", "C", "C", "C", "C", "C", "C", "C", "C", "C", "C", "C", "C", "C", "C", "C", "C", "C", "C", "C", "C", "C", "C", "C", "C", "C", "C", "C", "C", "C", "C", "C", "C", "C", "C", "O", "O", "O", "O", "O", "O", "O", "O", "B", "Pd", "Pd", "B", "Pd", "Pd", "Pd", "Pd", "B", "Pd", "Pd", "B", "Pd", "Pd", "Pd", "Pd", "B", "Pd", "Pd", "B", "Pd", "Pd", "Pd", "Pd", "B", "Pd", "Pd", "B", "Pd", "Pd", "Pd", "Pd", "B", "Pd"], "cartesian_positions_angstrom": [[2.094, 3.965, -14.007], [3.569, 0.38, -13.385], [4.522, 5.252, -13.064], [4.746, 2.67, -13.0], [2.146, 1.643, -12.435], [1.196, 4.052, -12.212], [1.855, 6.128, -12.107], [4.452, 0.368, -11.573], [2.899, 3.874, -11.166], [1.347, 6.101, -9.844], [1.234, 4.769, -9.515], [2.52, 6.767, -9.5], [0.158, 6.728, -9.483], [3.738, 4.91, -9.413], [4.685, 2.885, -9.407], [4.098, 1.564, -9.398], [1.408, 1.687, -9.26], [2.352, 2.746, -9.244], [3.688, 4.393, -8.203], [1.177, 4.353, -8.189], [2.589, 0.102, -8.19], [0.101, 0.079, -8.171], [3.888, 0.923, -8.143], [4.926, 3.509, -8.124], [2.414, 3.506, -8.073], [1.355, 0.959, -8.061], [2.532, 6.229, -6.976], [1.242, 5.339, -6.974], [0.015, 6.22, -6.971], [3.76, 5.346, -6.964], [3.796, 1.786, -6.89], [5.028, 2.661, -6.886], [2.518, 2.663, -6.85], [1.275, 1.798, -6.848], [2.514, 7.115, -5.676], [1.265, 4.456, -5.676], [0.001, 7.109, -5.674], [3.777, 4.464, -5.673], [3.778, 0.876, -5.658], [5.037, 3.576, -5.656], [2.525, 3.571, -5.64], [1.255, 0.885, -5.638], [1.261, 5.341, -4.414], [0.004, 6.226, -4.414], [2.519, 6.226, -4.416], [3.781, 5.344, -4.412], [3.776, 1.78, -4.402], [-0.001, 2.672, -4.403], [2.519, 2.673, -4.396], [1.26, 1.78, -4.392], [0.0, 0.0, -3.147], [3.777, 4.451, -3.147], [0.0, 3.561, -3.147], [3.777, 0.89, -3.147], [2.518, 0.0, -3.147], [1.259, 4.451, -3.147], [2.518, 3.561, -3.147], [1.259, 0.89, -3.147], [1.259, 1.78, -1.888], [0.0, 6.231, -1.888], [1.259, 5.341, -1.888], [0.0, 2.67, -1.888], [3.777, 1.78, -1.888], [2.518, 6.231, -1.888], [3.777, 5.341, -1.888], [2.518, 2.67, -1.888], [2.518, 3.561, -0.629], [1.259, 0.89, -0.629], [2.518, 0.0, -0.629], [1.259, 4.451, -0.629], [0.0, 3.561, -0.629], [3.777, 0.89, -0.629], [0.0, 0.0, -0.629], [3.777, 4.451, -0.629], [3.777, 5.341, 0.629], [2.518, 2.67, 0.629], [3.777, 1.78, 0.629], [2.518, 6.231, 0.629], [1.259, 5.341, 0.629], [0.0, 2.67, 0.629], [1.259, 1.78, 0.629], [0.0, 6.231, 0.629], [0.0, 0.0, 1.888], [3.777, 4.451, 1.888], [0.0, 3.561, 1.888], [3.777, 0.89, 1.888], [2.518, 0.0, 1.888], [1.259, 4.451, 1.888], [2.518, 3.561, 1.888], [1.259, 0.89, 1.888], [1.259, 1.78, 3.147], [0.0, 6.231, 3.147], [1.259, 5.341, 3.147], [0.0, 2.67, 3.147], [3.777, 1.78, 3.147], [2.518, 6.231, 3.147], [3.777, 5.341, 3.147], [2.518, 2.67, 3.147], [2.518, 3.558, 4.4], [0.004, 3.563, 4.405], [3.781, 0.89, 4.399], [2.518, 0.001, 4.408], [1.254, 0.886, 4.404], [-0.001, -0.004, 4.405], [3.777, 4.449, 4.413], [1.263, 4.451, 4.407], [2.517, 2.672, 5.652], [3.777, 1.775, 5.648], [1.26, 1.774, 5.656], [0.002, 2.67, 5.66], [0.002, 6.23, 5.665], [1.259, 5.344, 5.667], [2.518, 6.23, 5.674], [3.778, 5.345, 5.68], [3.779, 0.882, 6.893], [2.518, 3.579, 6.895], [-0.003, 7.109, 6.92], [1.255, 0.878, 6.916], [0.002, 3.58, 6.918], [1.263, 4.467, 6.927], [2.519, 7.117, 6.93], [3.776, 4.462, 6.944], [3.765, 1.804, 8.098], [2.527, 2.672, 8.106], [0.013, 2.661, 8.147], [1.251, 1.796, 8.149], [1.276, 5.355, 8.212], [5.022, 6.222, 8.211], [2.503, 6.234, 8.236], [3.791, 5.349, 8.248], [3.685, 0.964, 9.31], [2.617, 3.508, 9.335], [0.115, 3.509, 9.39], [4.946, 0.084, 9.393], [1.158, 0.932, 9.403], [1.345, 4.401, 9.439], [2.458, 0.104, 9.456], [3.858, 4.344, 9.482], [2.632, 2.707, 10.486], [3.648, 1.721, 10.496], [1.283, 4.952, 10.641], [0.387, 2.891, 10.666], [0.865, 1.537, 10.664], [4.895, 6.688, 10.685], [2.551, 6.774, 10.766], [3.776, 4.737, 10.855], [3.719, 6.096, 11.042], [2.037, 3.999, 12.368], [4.128, 0.311, 12.934], [0.545, 3.814, 13.58], [1.549, 1.697, 13.681], [1.634, 6.203, 13.747], [4.069, 2.596, 14.416], [4.166, 5.187, 14.38], [3.015, 0.392, 14.695], [1.56, 3.923, 15.348], [0.021, 0.345, 15.668], [3.61, 3.951, 16.096], [2.521, 6.171, 16.447], [2.443, 1.639, 16.446], [5.021, 5.226, 17.264], [4.956, 2.604, 17.24], [1.045, 0.316, 17.588], [2.616, 3.91, 18.033], [4.057, 0.356, 18.466], [0.572, 3.875, 18.868], [1.693, 6.164, 19.233], [1.634, 1.657, 19.204], [4.216, 5.211, 20.025], [4.146, 2.598, 20.072], [3.093, 0.377, 20.397], [1.536, 3.893, 20.8], [0.098, 0.353, 21.23], [3.555, 3.959, 21.682], [2.524, 6.132, 21.995], [2.423, 1.636, 22.033], [5.069, 5.218, 22.816], [4.931, 2.632, 22.84], [1.105, 0.276, 23.177], [2.54, 3.872, 23.606]]}, "structure_relaxed_in_r2scan": {"lattice_angstrom": [[5.035, 0.0, 0.0], [0.0, 7.121, 0.0], [2.034, 3.403, 37.93]], "species": ["Pd", "B", "Pd", "Pd", "Pd", "B", "Pd", "Pd", "Pd", "B", "O", "O", "O", "O", "O", "O", "O", "O", "C", "C", "C", "C", "C", "C", "C", "C", "C", "C", "C", "C", "C", "C", "C", "C", "C", "C", "C", "C", "C", "C", "C", "C", "C", "C", "C", "C", "C", "C", "C", "C", "C", "C", "C", "C", "C", "C", "C", "C", "C", "C", "C", "C", "C", "C", "C", "C", "C", "C", "C", "C", "C", "C", "C", "C", "C", "C", "C", "C", "C", "C", "C", "C", "C", "C", "C", "C", "C", "C", "C", "C", "C", "C", "C", "C", "C", "C", "C", "C", "C", "C", "C", "C", "C", "C", "C", "C", "C", "C", "C", "C", "C", "C", "C", "C", "C", "C", "C", "C", "C", "C", "C", "C", "C", "C", "C", "C", "C", "C", "C", "C", "C", "C", "C", "C", "C", "C", "C", "C", "O", "O", "O", "O", "O", "O", "O", "O", "B", "Pd", "Pd", "B", "Pd", "Pd", "Pd", "Pd", "B", "Pd", "Pd", "B", "Pd", "Pd", "Pd", "Pd", "B", "Pd", "Pd", "B", "Pd", "Pd", "Pd", "Pd", "B", "Pd", "Pd", "B", "Pd", "Pd", "Pd", "Pd", "B", "Pd"], "cartesian_positions_angstrom": [[2.023, 4.051, -14.02], [3.503, 0.471, -13.41], [4.446, 5.326, -13.1], [4.696, 2.763, -12.978], [2.093, 1.704, -12.427], [1.106, 4.135, -12.223], [1.774, 6.191, -12.092], [4.38, 0.415, -11.574], [2.835, 3.933, -11.15], [1.331, 6.103, -9.878], [1.252, 4.753, -9.538], [2.49, 6.792, -9.518], [0.14, 6.693, -9.455], [3.739, 4.925, -9.421], [4.619, 2.907, -9.426], [4.163, 1.555, -9.419], [1.363, 1.731, -9.233], [2.4, 2.704, -9.22], [3.696, 4.401, -8.2], [1.178, 4.344, -8.21], [2.586, 0.107, -8.209], [0.096, 0.075, -8.162], [3.89, 0.932, -8.157], [4.916, 3.507, -8.138], [2.42, 3.504, -8.077], [1.355, 0.965, -8.067], [2.532, 6.231, -6.987], [1.245, 5.338, -6.99], [0.015, 6.22, -6.969], [3.759, 5.35, -6.968], [3.79, 1.787, -6.897], [5.023, 2.654, -6.894], [2.51, 2.662, -6.852], [1.268, 1.795, -6.842], [2.514, 7.11, -5.68], [1.259, 4.456, -5.682], [0.001, 7.106, -5.671], [3.776, 4.465, -5.675], [3.777, 0.872, -5.666], [5.031, 3.573, -5.668], [2.522, 3.572, -5.645], [1.256, 0.879, -5.64], [1.258, 5.342, -4.417], [-0.002, 6.226, -4.409], [2.519, 6.226, -4.414], [3.776, 5.341, -4.411], [3.776, 1.777, -4.406], [-0.0, 2.673, -4.405], [2.518, 2.675, -4.396], [1.259, 1.776, -4.394], [0.0, 0.0, -3.147], [3.777, 4.451, -3.147], [0.0, 3.561, -3.147], [3.777, 0.89, -3.147], [2.518, 0.0, -3.147], [1.259, 4.451, -3.147], [2.518, 3.561, -3.147], [1.259, 0.89, -3.147], [1.259, 1.78, -1.888], [0.0, 6.231, -1.888], [1.259, 5.341, -1.888], [0.0, 2.67, -1.888], [3.777, 1.78, -1.888], [2.518, 6.231, -1.888], [3.777, 5.341, -1.888], [2.518, 2.67, -1.888], [2.518, 3.561, -0.629], [1.259, 0.89, -0.629], [2.518, 0.0, -0.629], [1.259, 4.451, -0.629], [0.0, 3.561, -0.629], [3.777, 0.89, -0.629], [0.0, 0.0, -0.629], [3.777, 4.451, -0.629], [3.777, 5.341, 0.629], [2.518, 2.67, 0.629], [3.777, 1.78, 0.629], [2.518, 6.231, 0.629], [1.259, 5.341, 0.629], [0.0, 2.67, 0.629], [1.259, 1.78, 0.629], [0.0, 6.231, 0.629], [0.0, 0.0, 1.888], [3.777, 4.451, 1.888], [0.0, 3.561, 1.888], [3.777, 0.89, 1.888], [2.518, 0.0, 1.888], [1.259, 4.451, 1.888], [2.518, 3.561, 1.888], [1.259, 0.89, 1.888], [1.259, 1.78, 3.147], [0.0, 6.231, 3.147], [1.259, 5.341, 3.147], [0.0, 2.67, 3.147], [3.777, 1.78, 3.147], [2.518, 6.231, 3.147], [3.777, 5.341, 3.147], [2.518, 2.67, 3.147], [2.516, 3.56, 4.401], [-0.0, 3.564, 4.406], [3.775, 0.89, 4.398], [2.518, -0.002, 4.408], [1.26, 0.888, 4.405], [-0.001, 0.0, 4.406], [3.774, 4.452, 4.412], [1.26, 4.453, 4.41], [2.516, 2.674, 5.653], [3.776, 1.777, 5.648], [1.257, 1.778, 5.662], [-0.001, 2.675, 5.663], [-0.001, 6.23, 5.668], [1.258, 5.347, 5.671], [2.519, 6.229, 5.674], [3.777, 5.343, 5.681], [3.777, 0.88, 6.895], [2.513, 3.573, 6.904], [-0.003, 7.108, 6.926], [1.258, 0.874, 6.921], [0.002, 3.576, 6.924], [1.26, 4.466, 6.934], [2.519, 7.11, 6.937], [3.774, 4.456, 6.951], [3.769, 1.798, 8.096], [2.531, 2.663, 8.11], [0.011, 2.657, 8.147], [1.249, 1.794, 8.15], [1.273, 5.349, 8.229], [5.018, 6.223, 8.217], [2.502, 6.231, 8.244], [3.788, 5.338, 8.264], [3.682, 0.963, 9.312], [2.615, 3.496, 9.349], [0.114, 3.498, 9.4], [4.945, 0.082, 9.387], [1.146, 0.935, 9.404], [1.339, 4.387, 9.463], [2.449, 0.108, 9.452], [3.853, 4.331, 9.506], [2.621, 2.684, 10.488], [3.666, 1.718, 10.485], [1.297, 4.926, 10.682], [0.414, 2.882, 10.67], [0.851, 1.523, 10.674], [4.916, 6.647, 10.646], [2.555, 6.756, 10.748], [3.77, 4.719, 10.886], [3.73, 6.091, 11.035], [2.057, 4.006, 12.396], [4.099, 0.296, 12.946], [0.533, 3.755, 13.593], [1.538, 1.69, 13.672], [1.646, 6.209, 13.745], [4.026, 2.598, 14.427], [4.2, 5.164, 14.398], [2.984, 0.377, 14.736], [1.549, 3.907, 15.368], [0.009, 0.338, 15.645], [3.594, 3.952, 16.134], [2.502, 6.158, 16.445], [2.417, 1.622, 16.47], [4.995, 5.222, 17.296], [4.92, 2.604, 17.267], [1.013, 0.312, 17.585], [2.577, 3.91, 18.074], [4.032, 0.352, 18.452], [0.55, 3.862, 18.9], [1.676, 6.165, 19.247], [1.607, 1.653, 19.214], [4.198, 5.2, 20.046], [4.116, 2.592, 20.091], [3.068, 0.37, 20.399], [1.51, 3.887, 20.847], [0.062, 0.343, 21.227], [3.522, 3.958, 21.715], [2.495, 6.13, 21.995], [2.392, 1.631, 22.034], [5.046, 5.217, 22.844], [4.902, 2.634, 22.845], [1.088, 0.25, 23.182], [2.52, 3.87, 23.662]]}}], "notes_on_the_results": {"notes": ["the search could add or remove atoms at the chemical potentials given, as if from a reservoir, and the interface energy includes what that gained; had the two crystals been their only source, with pure elements left over, the same cells would give 1.40 J/m², or less if those elements reacted in turn"]}, "run_times": ["structure search with the learned potential PET-MAD, 3 runs (180 to 229 atoms): 1,004 to 1,386 s each on 16 vCPUs (Intel Xeon).", "r²SCAN relaxation in our DFT code (180 atoms): 1,992 s on 16 vCPUs (Intel Xeon).", "r²SCAN single point in our DFT code (180 atoms): 1,675 s on 16 vCPUs (Intel Xeon)."]}